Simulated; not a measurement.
{"formula": "Sr2AgBiO6", "space_group": "P2_1/c", "property": "orbital make-up of the electronic states", "method": {"name": "r²SCAN, with Löwdin's projections of the states", "program": "our DFT code", "known_error": "In our tests on 61 crystals, our DFT code and VASP agreed within 0.05 eV on a centre and 1 point on a share nine times in ten, but another choice of orbitals often changes a share by 10 to 60% of itself, and typically moves a centre by 0.1 eV, or by 0.3 for an early metal's d and 0.7 for a metal's p."}, "notes": ["Our DFT code projects the states on free atoms' orbitals, made orthogonal by Löwdin's method, and our own script averages over energy, so counts and shares are approximate.", "A shell's centre is the mean energy of the middle 80% of its filled states, over all its element's atoms, and its marks are the means around their 10% and 90% points. Its count includes its share of the bonds, so a formally empty shell has one too.", "What a shell has below the lowest energy that is counted, as in the 2s bands of N, O and F, is left out, so its count can be short.", "Energies are from the valence-band top, and states are counted down to −12 eV, or −17 for Bi 6s. A shell may have gaps between its marks, so its centre is a mean and needn't be a level. Weight in a distant band can pull a mark far out, and the centre too.", "The shares of the highest filled and the lowest empty state are means over any states that are degenerate with them. Those within 0.3 eV can differ, since a flatter band nearby can outweigh that state.", "The rest of the states lies in shells that aren't named, such as most elements' outer s, or in no orbital, as between the atoms. Most metals' empty p shells aren't projected on, so their neighbours' counts and shares take in part of that weight.", "The empty d shell of Sr is projected on for the shares, and not for the counts.", "The d shell of Sr is wide enough to take in part of the neighbours' states, so its weight in the filled states can be too high.", "These states are calculated without spin–orbit coupling, which would split Bi 6p.", "The remaining notes are on the crystal's structure and ground state.", "In our tests on oxides and fluorides of Cu or Ag that is beyond divalent, the gap in r²SCAN was typically 45 to 65% narrower than HSE06's, which may itself be too wide."], "structure": {"cell": {"a": 5.346, "b": 5.633, "c": 11.174, "beta": 117.14}, "sites": [["Ag", "2a", 0, 0, 0], ["Sr", "4e", 0.2864, 0.0354, 0.7541], ["Bi", "2d", 0.5, 0, 0.5], ["O", "4e", 0.2113, 0.0169, 0.3025], ["O", "4e", 0.2755, 0.7334, 0.0696], ["O", "4e", 0.3344, 0.2161, 0.0719]], "relaxed_in": "r²SCAN", "starting_structure": "a calculated one from the Alexandria database"}, "values": {"filled_shells": {"Ag 4d": {"electrons_per_atom": 9.1, "centre_eV": -3.78, "lower_mark_eV": -5.3, "upper_mark_eV": -1.1}, "Bi 6s": {"electrons_per_atom": 1.0, "centre_eV": -8.48, "lower_mark_eV": -9.4, "upper_mark_eV": -6.2}, "Bi 6p": {"electrons_per_atom": 1.1, "centre_eV": -3.48, "lower_mark_eV": -5.5, "upper_mark_eV": -1.7}, "O 2p": {"electrons_per_atom": 5.1, "centre_eV": -1.54, "lower_mark_eV": -4.5, "upper_mark_eV": -0.3}}, "shares_within_0.3_eV_of_the_valence_band_top_percent": {"O 2p": 88, "Ag 4d": 8, "Sr 4d": 2, "the rest": 2}, "shares_within_0.3_eV_of_the_conduction_band_bottom_percent": {"O 2p": 60, "Ag 4d": 26, "Bi 6s": 4, "Sr 4d": 2, "Bi 6p": 1, "the rest": 7}, "shares_of_the_highest_filled_state_percent": {"O 2p": 94, "Ag 4d": 3, "Sr 4d": 2, "the rest": 1}, "shares_of_the_lowest_empty_state_percent": {"O 2p": 65, "Ag 4d": 21, "Bi 6s": 6, "Sr 4d": 1, "the rest": 6}}, "ground_state": {"method": "r²SCAN", "program": "our DFT code", "energy_above_hull_meV_per_atom": 46, "magnetic_order": "none"}, "run_times": {"this_property": ["Our DFT code, r²SCAN single point with density of states, 2 runs (20 atoms, 75 k-points, 660-point k-mesh for the density of states): 45 to 50 s each on 16 vCPUs (AMD EPYC).", "Of these, the runs added for the analysis of the shells (methods run: r²SCAN) used 12 vCPU-minutes.", "Of these, the runs added for the analysis of the band edges (methods run: r²SCAN) used 13 vCPU-minutes.", "A calculation may also rest on runs that weren't added for it."]}}